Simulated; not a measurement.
{"formula": "MgHfPdZn", "space_group": "F-43m", "property": "Bader charges", "method": {"name": "r²SCAN, with Bader's analysis of the density", "program": "our DFT code", "known_error": "In our tests on over 100 crystals, our DFT code's and VASP's mean charges of an element differed by 0.01 e in the median, and by about 0.3 e at most, in perchlorates, where our DFT code's match a calculation with all the electrons."}, "notes": ["A Bader charge is not an oxidation state: in a salt it's usually smaller, and in an alloy it also counts how the atoms share the space.", "Our own script averages the atoms' charges, and gives any maximum of the density on a bond between two like atoms of a non-metal or metalloid to those atoms.", "Electrons between the atoms, as in an electride, count as an atom's unless the density has a maximum there.", "The values leave out spin–orbit coupling."], "values": {"mean_charges_e": {"Mg": 1.58, "Hf": 1.44, "Pd": -2.01, "Zn": -1.02}, "mean_basin_volumes_Å3": {"Mg": 5.6, "Hf": 15.3, "Pd": 26.5, "Zn": 20.4}}, "structure": {"cell": {"a": 6.475}, "sites": [["Mg", "4a", 0, 0, 0], ["Hf", "4b", 0.5, 0.5, 0.5], ["Pd", "4c", 0.25, 0.25, 0.25], ["Zn", "4d", 0.75, 0.75, 0.75]], "relaxed_in": "r²SCAN", "starting_structure": "a calculated one from the Alexandria database"}, "ground_state": {"method": "r²SCAN", "program": "our DFT code", "energy_above_hull_meV_per_atom": 31, "magnetic_order": "none"}, "run_times": {"this_property": ["Our DFT code, r²SCAN single point with Bader charges (4 atoms, 15×15×15 k-mesh): 17 s on 4 vCPUs (AMD EPYC)."]}}